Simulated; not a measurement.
{"formula": "Ag3HfF7", "space_group": "Cm", "property": "surface energy and band edges", "of": {"face": "(0 1 0)", "termination": "AgF, with F at 0.19 Å beneath it as cut"}, "method": {"name": "r²SCAN on a slab, with HSE06 for the band edges that are marked so", "program": "dft", "known_error": "In our tests on ten faces, ionisation energies were on average 0.4 eV off in HSE06 and 0.8 in r²SCAN, and up to 1.1 and 1.7 too low (MgO), and seven faces' affinities 0.3 and 0.4 eV off on average, and up to 0.9 and 1.2; the surface energy is untested."}, "notes": ["The slab is bare and stoichiometric. A learned potential (PET-OMat) chose its cut and starting positions, from which r²SCAN relaxed it, with its middle held. A reconstruction may have been missed.", "The values leave out spin–orbit coupling.", "The remaining notes are on the crystal's structure and ground state.", "r²SCAN puts Cu's and Ag's filled d levels too high, so such a compound's gap is typically 1 to 2 eV too narrow, and can close."], "values": {"surface_energy_J_per_m2": 0.36, "ionisation_energy_eV": 6.62, "electron_affinity_eV": 4.58, "ionisation_energy_hse06_eV": 7.67, "electron_affinity_hse06_eV": 4.18, "gap_at_face_eV": 2.04, "tensile_surface_stress_averaged_over_directions_N_per_m": 1.1, "outer_atoms_move_out_from_slab_middle_A": {"F": -0.07, "Ag": -0.3}}, "structure": {"cell": {"a": 7.723, "b": 7.587, "c": 6.26, "beta": 119.99}, "sites": [["Ag", "2a", 0, 0, 0], ["Ag", "4b", 0.0086, 0.2142, 0.6043], ["Hf", "2a", 0.5547, 0, 0.1056], ["F", "2a", 0.3402, 0, 0.2049], ["F", "2a", 0.6288, 0, 0.8291], ["F", "2a", 0.8664, 0, 0.2779], ["F", "4b", 0.1432, 0.2883, 0.3343], ["F", "4b", 0.364, 0.1878, 0.8619]], "relaxed_in": "r²SCAN", "starting_structure": "a calculated one from the Alexandria database", "slab": {"atoms": 55, "thickness_A": 19.0, "surface_cell": {"a": 6.26, "b": 7.11, "gamma": 109.7}}}, "ground_state": {"method": "r²SCAN", "program": "dft", "energy_above_hull_meV_per_atom": 14, "magnetic_order": "none"}, "notes_on_the_results": {"notes": ["The cut breaks 19.1 Ag–F (2.45 to 2.56 Å) bonds per nm², besides 4.8 Ag–F (2.84 Å) contacts, for the two new faces together."]}, "run_times": {"this_property": ["The learned potential PET-OMat, first guess at the structure, which DFT may not use (11 atoms): 9 s on 4 vCPUs (AMD EPYC).", "The learned potential PET-OMat, screening and relaxations of candidate slabs, 6 runs (at most 128 atoms): from 56 s (1 face) to 8.3 min (14 faces) on 16 vCPUs, summing to 19 min.", "r²SCAN single point, 25 runs: from 17 s (22 atoms, 60 k-points) to 26 min (110 atoms, 54 k-points, cell with vacuum) on 16 vCPUs, summing to 2.1 h.", "r²SCAN single point, 8 runs: from 14 s (11 atoms, 80 k-points) to 58 s (33 atoms, 12 k-points, cell with vacuum) on 4 vCPUs (Intel Xeon), summing to 3.4 min.", "r²SCAN relaxation in a fixed cell, 2 runs (9 k-points, cell with vacuum, 7 steps): 33 s (33 atoms) and 47 s (55 atoms) on 16 vCPUs (Intel Xeon).", "r²SCAN single point with band energies (55 atoms, 12 k-points, bands at 20 k-points, cell with vacuum): 2.2 min on 16 vCPUs (Intel Xeon).", "r²SCAN single point with band energies, 2 runs (11 atoms, bands at 1 k-point): 10 s (45 k-points) and 11 s (60 k-points) on 4 vCPUs (Intel Xeon).", "HSE06 single point with band energies (11 atoms, 60 k-points, bands at 3 k-points): 27 s on 16 vCPUs (Intel Xeon).", "HSE06 single point (33 atoms, 4 k-points, cell with vacuum): 26 s on 16 vCPUs (Intel Xeon).", "Together these used 39 vCPU-hours.", "These runs were for 11 cuts of its faces together."]}}